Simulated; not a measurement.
{"formula": "CsNaTlAs", "space_group": "Imm2", "property": "effective masses", "method": {"name": "r²SCAN+rVV10 without spin–orbit coupling or phonons, as the bare bands' conductivity masses, averaged over each edge's carriers at 300 K", "program": "The DFT code and BoltzTraP2 26.3.1"}, "notes": ["A carrier's mass is the harmonic mean over directions.", "The distance to the next band is the least at one k-point, among the states within 0.1 eV of the edge.", "Values are capped at 50 mₑ. A heavier mass is only rough, and the interpolation's noise can make it far too light.", "Coordinates of k are in the reciprocal axes of the conventional cell."], "caution": "Some of these results are doubtful; see the notes after them.", "structure": {"cell": {"a": 4.477, "b": 5.533, "c": 11.784}, "sites": [["Cs", "2a", 0, 0, 0], ["Na", "2a", 0, 0, 0.3352], ["Tl", "2a", 0, 0, 0.6202], ["As", "2b", 0, 0.5, 0.2629]], "relaxed_in": "r²SCAN+rVV10", "starting_structure": "a calculated one from the Alexandria database"}, "values": {"electron_mass_mₑ": 0.78, "electron_masses_by_direction_mₑ": {"along a": 0.4, "along b": 0.76, "along c": "over 50"}, "electron_density_of_states_mass_mₑ": 2.4, "effective_density_of_conduction_states_at_300_K_per_cm3": 9.3e+19, "conduction_bottom_at": "zone-boundary point k = (0.5, 0.5, 0)", "distance_to_the_next_conduction_band_eV": 2.09, "hole_mass_mₑ": 0.49, "hole_masses_by_direction_mₑ": {"along c": 0.21, "along a": 1.3, "along b": 1.9}, "hole_density_of_states_mass_mₑ": 1.2, "effective_density_of_valence_states_at_300_K_per_cm3": 3.1e+19, "valence_top_at": "near k = (0, 0.2, 1)", "distance_to_the_next_valence_band_eV": 0.85}, "ground_state": {"method": "r²SCAN+rVV10", "program": "dft", "energy_above_hull_meV_per_atom": 89, "magnetic_order": "none"}, "notes_on_the_results": {"notes": ["Electrons, whose edge lies at the zone-boundary point k = (0.5, 0.5, 0): 0.40 mₑ along a, 0.76 along b and 400 along c, with a harmonic mean of 0.78. Their density-of-states mass, with all bands and valleys, is 2.40 mₑ. At the edge's own wavevector, the next band lies 2.37 eV higher. Among the states within 0.1 eV of the edge, that vertical distance falls to about 2.09 eV.", "The gap of these bands, 0.16 eV, is well under HSE06's with spin–orbit coupling, 0.45, so a light band's mass is probably too light.", "The remaining notes are on the crystal's structure and ground state.", "In r²SCAN+rVV10, a gap as narrow as this crystal's is often half the real one, or less."], "on_the_method": {"known_error": "These bands' gap is far from HSE06's, which our tests don't cover, and a light band's mass can then be off by a factor of two or more."}}, "run_times": {"this_property": ["r²SCAN+rVV10 single point with band energies, 5 runs (4 atoms, 147 k-points): from 19 s (bands at 66 k-points) to 68 s (bands at 249 k-points) on 4 vCPUs (Intel Xeon), summing to 2.7 min.", "r²SCAN+rVV10 single point with band energies, 2 runs (4 atoms, 147 k-points, bands at 320 k-points): 16 to 17 s each on 16 vCPUs (Intel Xeon).", "BoltzTraP2, band interpolation and Boltzmann transport (4 atoms, 2 bands, 739 irreducible k-points): 29 s on 4 vCPUs (AMD EPYC).", "Together these used 22 vCPU-minutes."]}}